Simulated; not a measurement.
{"formula": "Al4Sb3As", "space_group": "P-43m", "property": "a dopant's or impurity's charge states, levels and formation energy", "of": {"defect": "Sc on Al's site"}, "series": ["Guests on Al's site in Al4Sb3As (P-43m)", "Sc on Al's site in different crystals"], "results": {"r²SCAN+rVV10": {"method": {"name": "r²SCAN+rVV10 supercell at one k-point, searched from several starting structures in PBEsol, corrected for its size, and set against HSE06's band edges, with the energies of the states that are stable or nearly so from a larger supercell of 96 atoms at four k-points", "program": "VASP 6.6.1 for the supercells and the alignment of the band edges, and our DFT code for the host's permittivities, gap in HSE06 and competing phases, with our own scripts for the search, the relaxations and the size correction", "known_error": "As it's run here, against 16 measured levels of s and p elements on a site (12 in Si or Ge), this method was 0.09 eV off on average, or 7% of the gap (34% at worst), where guessing mid-gap is 31% off. That passed our mark. It gave no value for 2 more. The tests of the method as it's run here weren't blind: the calculation, and our rules for which values count, were refined after results on those cases had been seen, though nothing was fitted to them. Formation energies were checked only for 8 interstitial 3d metals in Si, and were 0.43 eV (16%) from measured ones on average, and mostly too low.", "formation_energies": "They are VASP's, all lowered by 0.02 eV, which is our DFT code's difference from it on single points at a charge of 0, each with its own elements. That is because VASP's PAW files here are lighter."}, "values": {"host_band_gap_in_HSE06_eV": 1.42, "stable_charges": [0], "transition_levels": [], "formation_energy_with_fermi_level_at_valence_band_top_eV": {"+1": 2.26, "0": 1.59, "-1": 3.44}, "formation_energy_with_fermi_level_in_mid_gap_eV": 1.59, "growth_for_these_energies": {"favours_the_defect": "most", "chemical_potentials_from_elements_at_0_K_eV": {"Sc": -2.02, "Al": 0.0}, "in_equilibrium_with": ["the phases into which the crystal would decompose, in its place", "solid AlAs from the Materials Project", "solid ScAs from the Materials Project"]}}, "bader_charges": {"method": "Bader's partition of r²SCAN+rVV10's density in our DFT code, on VASP's structures and spins, in units of e. They are usually much smaller than formal charges.", "by_the_cell's_charge": {"0": {"guest": 1.62, "atom_that_it_replaces": 1.91, "nearest_neighbours": [{"element": "Sb", "count": 3, "mean_charge": -1.8, "in_the_perfect_crystal": -1.87}, {"element": "As", "count": 1, "mean_charge": -1.99, "in_the_perfect_crystal": -2.03}]}}}, "second_code": {"method": "Our DFT code repeated the stable states in r²SCAN+rVV10 as single points on VASP's structures and spins, with its own PAW files and its own energies of the elements. It then searched each for a lower electronic state, with the spin free and the atoms held. The structures, the band edges, any change in a larger supercell and any hydrogen-like estimate are taken from the first calculation, so those aren't checked.", "formation_energy_from_the_elements_in_mid_gap": {"VASP_eV": -0.41, "dft_eV": -0.43, "difference_as_percent": -4.2}, "search_by_charge": {"0": "It found no state more than 0.05 eV lower."}}}, "HSE06": {"method": {"name": "HSE06 supercell at one k-point, with the atoms relaxed from where r²SCAN+rVV10 left them after a search in PBEsol, and corrected for its size, with r²SCAN+rVV10's changes of energy in a larger supercell of 96 atoms at four k-points", "program": "Our DFT code, after the semilocal runs in VASP 6.6.1, with our own scripts for the search, the relaxations and the size correction", "known_error": "As it's run here, against 18 measured levels of s and p elements on a site (13 in Si or Ge), this method was 0.08 eV off on average, or 9% of the gap (36% at worst), and mostly too high, where guessing mid-gap is 32% off. That passed our mark. The tests of the method as it's run here weren't blind: the calculation, and our rules for which values count, were refined after results on those cases had been seen, though nothing was fitted to them."}, "values": {"host_band_gap_eV": 1.42, "stable_charges": [0], "transition_levels": []}}, "DD-RSH-CAM": {"method": {"name": "DD-RSH-CAM supercell at one k-point, with the atoms relaxed from where r²SCAN+rVV10 left them after a search in PBEsol, and corrected for its size, with r²SCAN+rVV10's changes of energy in a larger supercell of 96 atoms at four k-points", "program": "Our DFT code, after the semilocal runs in VASP 6.6.1, with our own scripts for the search, the relaxations and the size correction", "known_error": "As it's run here, against 16 measured levels of s and p elements on a site (13 in Si or Ge), this method was 0.10 eV off on average, or 10% of the gap (42% at worst), and mostly too high, where guessing mid-gap is 31% off. That passed our mark. It gave no value for 2 more. The tests of the method as it's run here weren't blind: the calculation, and our rules for which values count, were refined after results on those cases had been seen, though nothing was fitted to them."}, "values": {"host_band_gap_eV": 1.47, "stable_charges": [0], "transition_levels": []}}}, "agreement": "The functionals r²SCAN+rVV10, HSE06 and DD-RSH-CAM agree that this defect stays neutral, with no donor or acceptor level. These results aren't independent: the hybrids start from r²SCAN+rVV10's structures and spins, or from each other's, and try no other charge, and r²SCAN+rVV10 takes HSE06's band edges.", "formation_energy_from_the_elements_in_mid_gap": {"about": "The guest comes from its element at 0 K, and any atom that it replaces returns to its own, so no compound limits their chemical potentials. The Fermi level is in the middle of HSE06's gap, and each method has its own lowest charge there. The elements have r²SCAN's structures and magnetic orders in each method, but for weak moments and moves worth under 0.05 eV, and any change that r²SCAN found in a larger supercell is added in each. Unless it's noted otherwise, the r²SCAN and rev-vdW-DF2 values are VASP's, shifted by our DFT code's difference from it on single points in r²SCAN. The HSE06 value comes from the same code and supercells as its levels, with no dispersion forces. The rev-vdW-DF2 value comes from single points in VASP on r²SCAN's structures and spins, at each charge within 0.5 eV of the lowest in r²SCAN. HSE06's and rev-vdW-DF2's formation energies haven't been checked against measurements. HSE06's value rests on elemental Sc, and a hybrid is poorly suited to a metal with partly filled d bands.", "r²SCAN+rVV10": {"program": "VASP, shifted towards our DFT code", "charge": 0, "energy_eV": -0.43}, "HSE06": {"program": "our DFT code", "charge": 0, "energy_eV": -0.38, "by_charge_with_fermi_level_at_valence_band_top_eV": {"0": -0.38}}, "rev-vdW-DF2": {"program": "VASP, shifted towards our DFT code", "charge": 0, "energy_eV": -0.16}, "agreement": {"on_the_sign": "they agree", "spread_eV": 0.27, "spread_as_percent_of_the_mean_size": 84}}, "explaining_quantities": {"about": "These are for the first supercell, and the charges that came out stable, except those whose energy is only an estimate. Each functional relaxes from the last one's structure, and stops once it's predicted to gain under 8 meV more (16 in r²SCAN, after its first step), so distances may be a few hundredths of an Å off its own minimum, or still the last one's. One k-point can split bonds that should be equal, by as much as 6% for a soft centre in a narrow gap, and so a splitting of that size doesn't show a real distortion. A guest's move off its site may be false too. Orbitals are Kohn–Sham ones at the supercell's one k-point, which misses the band edges, and count from that functional's own valence-band top with no correction for the cell's charge, so they aren't transition levels. The nearest atoms needn't all be bonded.", "host_band_edges_on_r²SCAN+rVV10's_structure_with_the_mean_potentials_aligned": {"r²SCAN+rVV10": {"valence_band_top_eV": 0.0, "conduction_band_bottom_eV": 1.13}, "HSE06": {"valence_band_top_eV": -0.26, "conduction_band_bottom_eV": 1.17}}, "host_static_permittivity_in_r²SCAN_principal_values": [11.3, 11.3, 11.3], "r²SCAN+rVV10": {"moments_and_shares": "within VASP's atomic spheres", "nearest_atoms_of_the_replaced_atom_Å": {"As": [2.51], "Sb": [2.65, 2.65, 2.65]}, "by_charge": {"0": {"nearest_atoms_Å": {"As": [2.63], "Sb": [2.8, 2.8, 2.81]}, "guest_off_its_site_Å": 0.15, "largest_move_of_a_host_atom_Å": 0.28, "the_cell's_moment_μB": 0, "highest_filled_orbital": {"eV": -0.51, "percent_on_the_guest": 7}, "lowest_empty_orbital": {"eV": 1.51, "percent_on_the_guest": 53}}}}, "HSE06": {"moments_and_shares": "Hirshfeld's and Voronoi's, in our DFT code", "nearest_atoms_of_the_replaced_atom_Å": {"As": [2.51], "Sb": [2.65, 2.65, 2.65]}, "by_charge": {"0": {"no_atom_moved_in_this_functional": true, "nearest_atoms_Å": {"As": [2.64], "Sb": [2.8, 2.8, 2.8]}, "guest_off_its_site_Å": 0.15, "largest_move_of_a_host_atom_Å": 0.28, "the_cell's_moment_μB": 0, "highest_filled_orbital": {"eV": -0.55, "percent_on_the_guest": 3}, "lowest_empty_orbital": {"eV": 1.88, "percent_on_the_guest": 16}}}}, "DD-RSH-CAM": {"moments_and_shares": "Hirshfeld's and Voronoi's, in our DFT code", "nearest_atoms_of_the_replaced_atom_Å": {"As": [2.51], "Sb": [2.65, 2.65, 2.65]}, "by_charge": {"0": {"no_atom_moved_in_this_functional": true, "nearest_atoms_Å": {"As": [2.64], "Sb": [2.8, 2.8, 2.81]}, "guest_off_its_site_Å": 0.15, "largest_move_of_a_host_atom_Å": 0.28, "the_cell's_moment_μB": 0, "highest_filled_orbital": {"eV": -0.55, "percent_on_the_guest": 3}, "lowest_empty_orbital": {"eV": 1.95, "percent_on_the_guest": 13}}}}}, "structure": {"host": {"relaxed_in": "r²SCAN+rVV10", "relaxed_by": "our DFT code", "cell": {"a": 6.035}, "sites": [["Al", "4e", 0.2401, 0.2401, 0.2401], ["Sb", "3c", 0, 0.5, 0.5], ["As", "1a", 0, 0, 0]], "starting_structure": "an ordered model of a disordered alloy, made by putting other elements into a structure from the Materials Project or the Crystallography Open Database and relaxing it with the learned potential PET-OMat"}, "defect_in_r²SCAN+rVV10": {"supercell_vectors_Å": [[-6.035, -6.035, 6.035], [-6.035, 6.035, 6.035], [-6.035, 0.0, -12.07]], "the_16_nearest_atoms_from_the_guest_by_charge_Å": {"0": [["As", -1.53, -1.51, -1.52], ["Sb", 1.72, -1.37, 1.74], ["Sb", 1.71, 1.75, -1.37], ["Sb", -1.36, 1.75, 1.72], ["Al", 0.06, -2.86, -2.87], ["Al", -2.88, -2.86, 0.07], ["Al", -2.88, 0.09, -2.87], ["Al", 3.22, -2.8, 0.1], ["Al", 3.23, 0.12, -2.8], ["Al", 0.07, -2.8, 3.23], ["Al", -2.83, 0.13, 3.22], ["Al", 0.08, 3.26, -2.81], ["Al", -2.82, 3.26, 0.1], ["Al", 3.25, 0.11, 3.27], ["Al", 3.25, 3.29, 0.1], ["Al", 0.09, 3.29, 3.27]]}}}, "notes": {"on all the methods": ["Charges from +2 to −4 were calculated, in a supercell of 48 atoms whose images lie 10.5 Å apart. There, at one mean-value k-point, away from Γ, VASP relaxed 46 defect structures with PBEsol, and then, with r²SCAN+rVV10, the best at each charge that the defect held. A relaxation stops, often at its first step in the second functional, once it is predicted to gain under 4 meV more in the first or 8 meV in the second (16 after its first step), and that gain is counted. One that runs out of steps may have up to 50 meV left. The size correction (after Kumagai and Oba) uses a static permittivity of 11.3. Of the structures in PBEsol, 8 began from random distortions, at charges of 0 and −1. Where PBEsol left other forms near the best there, the lowest few were relaxed in r²SCAN+rVV10 too. Last, five in PBEsol began from the best structure of a nearby charge. That stage found no clearly lower state that is counted.", "An electron that might trap itself beside it wasn't sought.", "Only the nearest neighbours are listed, so longer bonds may be left out.", "Every value leaves out spin–orbit coupling, which in r²SCAN+rVV10 narrows the host's gap by 0.18 eV (16%).", "The host was relaxed with its symmetry kept. On a coarser k-mesh that both codes took, VASP's gap with the supercell's PAW files differs from our DFT code's in HSE06 by +0.018 eV (+1.3%), and in DD-RSH-CAM by +0.088 eV (+6.0%). The conduction-band bottom is set by our DFT code's gap, so depths below it from VASP's cells would change by as much against VASP's own.", "DD-RSH-CAM's share of exact exchange comes from the electronic permittivity in r²SCAN, and wasn't made self-consistent. Fitted to the screening in the random-phase approximation on r²SCAN's bands, its inverse range is 1.16 Å⁻¹.", "The search can still miss a lower structure. In 91 settled defects of a random sample, twelve further random starting structures at each charge that they held lowered the least energy at some Fermi level by over 0.1 eV in 11, in r²SCAN's first supercell. The median of those falls was 0.4 eV (17% of the gap), and the largest 1.9 eV. Counting unstable charges too, 27 of 424 states fell by over 0.1 eV. This record's values include no such further random structures.", "To scale any error here, 0.1 eV is 7% of this crystal's gap in HSE06. The tests and other runs of ours that the methods' notes cite mostly used earlier builds of the programs."], "on r²SCAN+rVV10": ["Aligned by the mean electrostatic potential, HSE06's valence-band top lies 0.26 eV below r²SCAN+rVV10's, and its conduction-band bottom 0.04 eV above r²SCAN+rVV10's, whose gap is 1.13 eV with the supercell's settings. Unless it is said below, a deep level stays put while those edges move, so its depth changes by that edge's shift.", "With r²SCAN+rVV10, VASP also relaxed the states that are stable or nearly so in a larger supercell, of 96 atoms whose images lie 14.8 Å apart, and corrected them likewise. That changed their energies by −0.05 eV at 0. In that cell they and the perfect crystal were last relaxed with four k-points in place of one, which by itself changed their energies by up to 0.04 eV. The results include those changes, while the structures are the first cell's. Any other charge takes the change of the nearest one that was repeated. Counting from the valence-band top, the first cell alone gave no level in the gap.", "The defect is neutral at every Fermi level, with no level in the gap. No negative state was found to be stable in the gap (though the crossing (0/−1) lies only 0.43 eV inside the conduction band).", "At a charge of 0, it has 1 As at 2.63 Å and 3 Sb at 2.80 Å, where Al had 1 As at 2.51 Å and 3 Sb at 2.65 Å.", "These energies put the crystal 26 meV per atom above its competing phases of other formulas, which is within the functional's error, so it is taken as level with them, which narrows the chemical potentials' range or fixes them.", "Where Sc has a partly filled d or f shell, its levels are less sure, since r²SCAN misplaces such a shell.", "With the Fermi level at the valence-band top, the formation energy is 4.91 eV at a charge of +2, 5.57 eV at −2, 8.02 eV at −3 and 10.59 eV at −4. By these runs those charges are never stable, and in a larger cell the defect may not keep them.", "The chemical potentials rest on energies at 0 K in r²SCAN+rVV10, by our DFT code, of the elements, the host and any competing phases, each relaxed within its symmetry and searched for lower magnetic states in small cells. Those phases were picked from lists of known and predicted crystals by earlier calculations and learned potentials' estimates, so one may have been missed. Unmeasured cells that seem to be only the host with a little of the guest weren't counted.", "The formation energy depends only on the difference between the two chemical potentials, and other pairs may give the same."], "on HSE06": ["Our DFT code then relaxed the perfect cell and seven of the defect's structures in HSE06, on the same lattice but without dispersion forces. The perfect cell's atoms moved by up to 0.01 Å, which gained 0.00 eV, and the defect's structures were given the same moves beforehand. The valence-band top and the gap of 1.42 eV are HSE06's by our DFT code for the crystal's own cell, whose atoms were relaxed likewise, but on a k-mesh and with its symmetry kept. That hardly changed the gap.", "At each structure's end our DFT code searched for a lower electronic state, with the net spin free. The atoms were held in that search, so it can miss a state that is lower only once they have moved. For the states that count it found none more than 0.03 eV lower.", "With r²SCAN+rVV10, VASP also relaxed the states that are stable or nearly so in a larger supercell, of 96 atoms whose images lie 14.8 Å apart, and corrected them likewise. That changed their energies by −0.05 eV at 0. In that cell they and the perfect crystal were last relaxed with four k-points in place of one, which by itself changed their energies by up to 0.04 eV. HSE06 wasn't run in that cell, and its energies at those charges are given the same changes. Any other charge takes the change of the nearest one that was repeated.", "The defect is neutral at every Fermi level, with no level found in the gap. No positive state was found to be stable in the gap. No negative state was found to be stable in the gap (though the crossing (0/−1) lies only 0.42 eV inside the conduction band).", "Counting from the valence-band top, the study from r²SCAN+rVV10's energies, in the same gap, has no level in the gap.", "At a charge of 0, it has 1 As at 2.64 Å and 3 Sb at 2.80 Å, where Al had 1 As at 2.52 Å and 3 Sb at 2.65 Å.", "The defect's own relaxation in HSE06 gained 0.01 eV at +2, 0.03 eV at +1, 0.00 eV at 0, 0.01 eV at −1, 0.01 eV at −2, 0.01 eV at −3 and 0.00 eV at −4.", "Where Sc has a partly filled d or f shell, its levels are less sure, since its starting structures and spins come from semilocal functionals, and a hybrid too can misplace such a shell."], "on DD-RSH-CAM": ["Our DFT code then relaxed the perfect cell and seven of the defect's structures in DD-RSH-CAM, on the same lattice but without dispersion forces. The perfect cell's atoms hardly moved. The valence-band top and the gap of 1.47 eV are DD-RSH-CAM's by our DFT code for the crystal's own cell, whose atoms were relaxed likewise, but on a k-mesh and with its symmetry kept. That hardly changed the gap. DD-RSH-CAM's share of exact exchange falls from 100% at short range to 10% at long range, which is the inverse of the crystal's electronic permittivity, and is half way between at 0.4 Å.", "At each structure's end our DFT code searched for a lower electronic state, with the net spin free. The atoms were held in that search, so it can miss a state that is lower only once they have moved. For the states that count it found none more than 0.03 eV lower.", "With r²SCAN+rVV10, VASP also relaxed the states that are stable or nearly so in a larger supercell, of 96 atoms whose images lie 14.8 Å apart, and corrected them likewise. That changed their energies by −0.05 eV at 0. In that cell they and the perfect crystal were last relaxed with four k-points in place of one, which by itself changed their energies by up to 0.04 eV. DD-RSH-CAM wasn't run in that cell, and its energies at those charges are given the same changes. Any other charge takes the change of the nearest one that was repeated.", "The defect is neutral at every Fermi level, with no level found in the gap. No positive state was found to be stable in the gap. No negative state was found to be stable in the gap (though the crossing (0/−1) lies only 0.37 eV inside the conduction band).", "Counting from the valence-band top, the study from r²SCAN+rVV10's energies, in HSE06's gap of 1.4 eV, has no level in the gap.", "At a charge of 0, it has 1 As at 2.64 Å and 3 Sb at 2.80 Å, where Al had 1 As at 2.51 Å and 3 Sb at 2.65 Å.", "The defect's own relaxation in DD-RSH-CAM gained 0.01 eV at +2, 0.01 eV at +1, 0.00 eV at 0, 0.00 eV at −1, 0.01 eV at −2, 0.01 eV at −3 and 0.01 eV at −4.", "Where Sc has a partly filled d or f shell, its levels are less sure, since its starting structures and spins come from semilocal functionals, and a hybrid too can misplace such a shell."]}, "run_times": ["HSE06 single point, with a search for lower states, in our DFT code (48 atoms): 87 s on 8 vCPUs (AMD EPYC).", "HSE06 relaxation, with a search for lower states, in our DFT code (48 atoms): 15 s on one H200.", "HSE06 band edges of the host in our DFT code (8 atoms): 7 s on 16 vCPUs (AMD EPYC).", "HSE06 relaxation of the host's own cell in our DFT code (8 atoms): 12 s on 8 vCPUs (Intel Xeon).", "HSE06 band edges of the host in our DFT code (8 atoms): 7 s on 8 vCPUs (AMD EPYC).", "HSE06 relaxation, with a search for lower states, in our DFT code, 7 runs (48 atoms): 176 to 1,192 s each on 8 vCPUs (AMD EPYC, Intel Xeon).", "DD-RSH-CAM single point, with a search for lower states, in our DFT code (48 atoms): 124 s on 8 vCPUs (AMD EPYC).", "DD-RSH-CAM relaxation, with a search for lower states, in our DFT code, 8 runs (48 atoms): 78 to 1,070 s each on 8 vCPUs (AMD EPYC, Intel Xeon).", "DD-RSH-CAM band edges of the host in our DFT code (8 atoms): 8 s on 16 vCPUs (AMD EPYC).", "DD-RSH-CAM relaxation of the host's own cell in our DFT code (8 atoms): 22 s on 8 vCPUs (Intel Xeon).", "DD-RSH-CAM band edges of the host in our DFT code (8 atoms): 44 s on 8 vCPUs (Intel Xeon).", "HSE06 single point of a reference in our DFT code, 2 runs (1 to 2 atoms): 11 to 18 s each on 8 vCPUs (AMD EPYC).", "r²SCAN+rVV10 single point, with a search for lower states, in our DFT code, 2 runs (48 atoms): 55 to 94 s each on 8 vCPUs (AMD EPYC, Intel Xeon).", "r²SCAN+rVV10 single point of a reference in our DFT code, 2 runs (1 to 2 atoms): 4 to 8 s each on 8 vCPUs (AMD EPYC)."]}